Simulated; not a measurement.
{"material": "anatase TiO₂ with 1 Si for Ti in 8 formula units, as a (101) film at +2% biaxial strain", "wanted": "its permittivity, soft modes and gap, as a capacitor's dielectric", "series": ["anatase TiO₂ with 1 M for Ti in 8 formula units, as a (101) film at +2% biaxial strain: M changes", "anatase TiO₂ with 1 Si for Ti in 8 formula units, as a (hkl) film at +2% biaxial strain: the film's plane changes", "anatase TiO₂ with 1 Si for Ti in 8 formula units, as a (101) film under biaxial strain: the strain changes"], "method": "Plane-wave PAW DFT in VASP 6.6.1 (a patched build, r10), at 0 K and without spin, in a neutral periodic cell, Ti₇SiO₁₆. It has a cutoff of 600 eV, mostly the GW potentials, a correction for Pulay stress, and 8 k-points, moved a quarter of a step off Γ. The learned potential PET-MAD searched for distortions from 33 shaken starts, and PBEsol relaxed its lowest minimum. Each functional relaxed the atoms and the lattice itself, and went on downhill wherever a vibration at Γ was unstable, alone or with a strain, whose stiffness was taken from the learned potential. So only distortions with this cell's period were tried. The film is a bulk cell with no surfaces, which can stretch and shear out of its plane. Its strain is counted from the stress-free cell's lattice in the same functional, with the shear that its dopants' order gives it, and is positive in tension. Force constants are by central differences: along all 69 directions in PBEsol, and along the soft and polar ones (14 in r²SCAN+rVV10 and 16 in the LDA) in the others, with PBEsol's between the rest. Optical permittivities and Born charges are by perturbation theory, which VASP doesn't have for meta-GGAs. So each permittivity that is labelled r²SCAN+rVV10 has that functional's structure and forces, but PBEsol's optical part and Born charges on that structure. For fields of 1 MV/cm, the atoms are relaxed at fixed strain under the field's forces on their zero-field Born charges, with the symmetry that the field leaves. Gaps are on a finer mesh through Γ. A hybrid's is for the r²SCAN+rVV10 structure, as PBEsol's gap there plus the hybrid's change from it on a coarse mesh. The dielectric-dependent hybrid is PBE0 with its share of exact exchange set to 1 over PBEsol's mean optical permittivity there.", "definitions": "Permittivities are relative and at fixed strain, for one domain with classical ions at 0 K, and have no part from moving walls, hopping defects or carriers. a, b and c are the conventional axes of the ideal anatase structure, as this cell deforms them. Where it shears them, values along a, b and c are along the three perpendicular directions that lie nearest to them. A mean is a third of the trace. A numerical range is for every force constant being 0.1 eV/Å² stiffer or softer, and a permittivity is given as over a value where a direction that carries a dipole is too flat to resolve. The permittivity between two fields is the change in electric displacement over the change in field, each applied to the relaxed cell. An axis's soft mode is the lowest transverse vibration that gives at least a tenth of the ions' permittivity along it, or else the one that gives most. Where several give about a tenth, a slight change in the forces can change which that is. Even with no strain, a film's plane can split equal vibrations, and so their share. A negative frequency is an imaginary one. A polar distortion is one that allows a polarisation which the ions on their ideal sites wouldn't, and may be only a dopant's off-centring. Shifts are from the nearest ideal sites, less the anions' mean shift. Their polarisation has no part from the electrons, and includes that of the atoms that move around a dopant or vacancy, which isn't ferroelectricity. Space groups hold within 0.012 Å, and coordinations are Hoppe's effective ones. A cell's framework is the bonds of the cations on Ti's sites, up to 1.3 times each one's mean length. The cell counts as its phase while it keeps most of the ideal framework's bonds, gains few others, and keeps roughly its shape, so it may be tilted, distorted, or rebuilt around a dopant.", "known_errors": ["Against measurements, where the first method is judged by marks that were set beforehand. In these checks alone, a cell with any polar distortion counts as having a 1/ε of 0, since none of the measured crystals is ferroelectric.", "1/ε of rutile, anatase, SnO₂ and GeO₂ at room temperature, in r²SCAN+rVV10, PBEsol and the LDA: 7 values are off by a mean 27%, 31% and 21%, or with signs −23%, −31% and −19% (mark 20%). That misses.", "1/ε of rutile, titanates and BaZrO₃ under 50 K, in r²SCAN+rVV10, PBEsol and the LDA: 6 values are off by a mean 32%, 49% and 31%, or with signs −27%, −49% and −2.7% (mark 20%). That misses.", "1/ε between undoped oxides or their axes, in r²SCAN+rVV10, PBEsol and the LDA: 20 changes are off by 23%, 24% and 26% of their mean size (mark 50%); the sign is right in 20, 20 and 20 of 20 (mark 80%). That passes. Scored again afterwards, with each polar cell's own permittivity: 20 changes are off by 24%, 26% and 26% of their mean size; the sign is right in 20, 19 and 20 of 20.", "1/ε with doping or alloying, in rutile, perovskites and MgO, where Al in rutile has only a sign, in r²SCAN+rVV10, PBEsol and the LDA: 7 changes are off by 132%, 122% and 136% of their mean size (mark 50%); the sign is right in 8, 5 and 7 of 10 (mark 80%). That misses. Scored again afterwards, with each polar cell's own permittivity: 7 changes are off by 62%, 72% and 63% of their mean size; the sign is right in 8, 6 and 7 of 10.", "Anatase's soft mode under strain, with no measurement on strained rutile, in r²SCAN+rVV10, PBEsol and the LDA: 3 changes are off by 113%, 121% and 62% of their mean size (mark 50%); the sign is right in 3, 3 and 3 of 3 (mark 100%). That misses.", "SrTiO₃'s permittivity between ±1 MV/cm at room temperature, from a fit that is probably extrapolated, and which of two directions in rutile a field lowers more, in r²SCAN+rVV10, PBEsol and the LDA: 1 value is off by 39%, 54% and 17%, or with signs 39%, 54% and 17% (mark 30%); the sign is right in 1, 1 and 1 of 1 (mark 100%). That misses.", "Undoped oxides' soft modes at room temperature, in r²SCAN+rVV10, PBEsol and the LDA: 11 values are off by a mean 17%, 27% and 15%, or with signs −14%, −27% and −9% (mark 15%). That misses.", "Lattice constants from rutile to RuO₂, IrO₂ and SnO₂, in r²SCAN+rVV10, PBEsol and the LDA: 6 changes are off by 10%, 17% and 16% of their mean size (mark 20%); the sign is right in 6, 6 and 6 of 6 (mark 100%). That passes.", "Undoped oxides' lattice constants at room temperature, in r²SCAN+rVV10, PBEsol and the LDA: 12 values are off by a mean 0.2%, 0.3% and 1.2%, or with signs −0.2%, −0.3% and −1.2% (mark 0.5%). That passes.", "Undoped oxides' optical permittivity, which for the first method is PBEsol's on its structure, in r²SCAN+rVV10, PBEsol and the LDA: 7 values are off by a mean 15%, 16% and 15%, or with signs 15%, 16% and 15% (mark 10%). That misses.", "Undoped oxides' gaps, mostly optical ones, in HSE06, the dielectric-dependent hybrid, r²SCAN+rVV10, PBEsol and the LDA: 18 values are off by a mean 8%, 6%, 29%, 42% and 40%, or with signs −2.6%, 3.0%, −29%, −42% and −40% (mark 10%); 11 changes are off by 38%, 20%, 38%, 48% and 43% of their mean size (mark 50%); the sign is right in 10, 11, 10, 9 and 10 of 11 (mark 80%). That passes.", "A ferroelectric cell's permittivity is that of one frozen domain. So a dopant or strain that makes it more polar can lower it here, and yet raise it at room temperature, by bringing the Curie point nearer. No such permittivity has a check against measurements.", "A finer k-mesh moved a soft mode's force constant by up to 0.1 eV/Å² in rutile, anatase and SrTiO₃, which is about 3% of a permittivity of 100, and 30% of one of 1,000. Equivalent axes can differ by as much. Four cases were repeated whole on finer meshes, which moved their gaps by under 1%.", "In the first 63 repeats in Quantum ESPRESSO, with other potentials, PBEsol's 1/ε differed by a median 3%. Soft crystals differed more: KTaO₃'s permittivity was about 330 here and 2,500 there, and BaO's 109 and 75.", "A doped cell is one arrangement, and not an average over them. So the arrangement, and the cell's shape, can decide the sign of a change, and of a trend with the share.", "The learned potential slightly favours polar forms. Of the first 135 cells that were searched again from another seed, two ended lower, by 1 and 4 meV per formula unit. "], "static_permittivity_normal_to_the_film": {"r²SCAN+rVV10": 35.3, "PBEsol": 37.1, "LDA": 32.3}, "static_permittivity_along_a_b_c": {"r²SCAN+rVV10": [38.5, 70.5, 24.6], "PBEsol": [40.3, 75.9, 26.1], "LDA": [35.0, 58.1, 24.5]}, "mean_static_permittivity": {"r²SCAN+rVV10": 44.5, "PBEsol": 47.4, "LDA": 39.2}, "optical_permittivity_along_a_b_c": {"PBEsol on the r²SCAN+rVV10 structure": [6.51, 6.3, 6.06], "PBEsol": [6.5, 6.28, 6.05], "LDA": [6.51, 6.31, 6.06]}, "normal to the film": {"static_permittivity's_numerical_range": {"r²SCAN+rVV10": [34.9, 35.7], "PBEsol": [36.7, 37.6], "LDA": [32.0, 32.6]}, "permittivity_between_fields_of_±1_MV_per_cm": {"r²SCAN+rVV10": 35.2, "PBEsol": 37.0, "LDA": 32.3}, "polarisation_gained_in_each_field_uC_per_cm2": {"r²SCAN+rVV10": [3.02, 3.04], "PBEsol": [3.18, 3.2], "LDA": [2.76, 2.77]}, "energy_stored_in_each_field_J_per_cm3": {"r²SCAN+rVV10": [1.51, 1.51], "PBEsol": [1.58, 1.59], "LDA": [1.38, 1.38]}}, "soft_mode_along_a_b_c_per_cm": {"r²SCAN+rVV10": [295, 103, 236], "PBEsol": [283, 97, 227], "LDA": [288, 151, 233]}, "its_share_of_the_ions'_permittivity": {"r²SCAN+rVV10": [0.31, 0.12, 0.11], "PBEsol": [0.29, 0.11, 0.12], "LDA": [0.24, 0.14, 0.1]}, "the_cell's_lowest_and_highest_optical_vibration_per_cm": {"PBEsol": [56, 811]}, "gap_eV": {"r²SCAN+rVV10": 2.24, "PBEsol": 1.88, "LDA": 1.84, "HSE06": 3.39, "dielectric-dependent hybrid": 3.29}, "dielectric-dependent_hybrid's_share_of_exact_exchange": 0.159, "space_group": {"r²SCAN+rVV10": "Cm, whose arrangement is itself polar", "PBEsol": "Cm, whose arrangement is itself polar", "LDA": "Cm, whose arrangement is itself polar"}, "a_b_c_A": {"r²SCAN+rVV10": [3.687, 3.806, 9.588], "PBEsol": [3.684, 3.803, 9.622], "LDA": [3.659, 3.775, 9.535]}, "angles_deg": {"r²SCAN+rVV10": [90.0, 91.5, 90.0], "PBEsol": [90.0, 91.6, 90.0], "LDA": [90.0, 91.6, 90.0]}, "volume_per_formula_unit_A3": {"r²SCAN+rVV10": 33.63, "PBEsol": 33.69, "LDA": 32.91}, "mean_polar_shift_of_Ti_along_a_b_c_A": {"r²SCAN+rVV10": [-0.003, 0.0, -0.01], "PBEsol": [-0.004, 0.0, -0.01], "LDA": [-0.004, 0.0, -0.009]}, "polarisation_of_the_ions'_shifts_by_formal_charges_uC_per_cm2": {"r²SCAN+rVV10": 1.7, "PBEsol": 1.6, "LDA": 1.5}, "as_a_film": {"normal_along_a_b_c": [0.93, 0.0, 0.37], "mean_stress_in_the_plane_GPa": {"r²SCAN+rVV10": 6.0, "PBEsol": 5.7, "LDA": 6.2}, "energy_over_the_stress-free_cell_meV_per_formula_unit": {"r²SCAN+rVV10": 25.5, "PBEsol": 24.0, "LDA": 25.7}}, "what_explains_them_in_r²SCAN+rVV10": {"by_element": {"Ti": {"mean_bond_A": 1.951, "shortest_bond_A": 1.898, "coordination": 5.9, "largest_shift_A": 0.11, "mean_PBEsol_born_charge_along_a_b_c_e": [6.36, 6.06, 5.54]}, "Si": {"mean_bond_A": 1.81, "shortest_bond_A": 1.775, "coordination": 5.9, "largest_shift_A": 0.01, "mean_PBEsol_born_charge_along_a_b_c_e": [4.89, 4.86, 4.43]}, "O": {"largest_shift_A": 0.22, "mean_PBEsol_born_charge_along_a_b_c_e": [-3.09, -2.96, -2.7]}}, "framework's_bonds": {"ideal": 48, "lost": 0, "new": 0}, "valence_edge": {"over_the_mean_potential_at_the_oxygen_cores_eV": 122.7, "elements'_shares": {"O": 0.95, "Ti": 0.05}}, "conduction_edge": {"over_the_mean_potential_at_the_oxygen_cores_eV": 124.93, "elements'_shares": {"Ti": 0.98}}}, "changes": {"from": "anatase TiO₂ with 1 Si for Ti in 8 formula units, as a (101) film at 0% biaxial strain", "1000 over the static permittivity normal to the film": {"r²SCAN+rVV10": 3.5, "PBEsol": 3.6, "LDA": 4.2, "methods_agree_on_the_sign": "yes"}, "1000 over the mean static permittivity": {"r²SCAN+rVV10": -4.8, "PBEsol": -4.7, "LDA": -3.8, "methods_agree_on_the_sign": "yes"}, "the permittivity between fields of ±1 MV/cm normal to the film": {"r²SCAN+rVV10": -5.1, "PBEsol": -5.8, "LDA": -4.9, "methods_agree_on_the_sign": "yes"}, "the gap, in eV": {"r²SCAN+rVV10": 0.06, "PBEsol": 0.07, "LDA": 0.07, "HSE06": 0.05, "dielectric-dependent hybrid": 0.06, "methods_agree_on_the_sign": "yes"}}, "r²SCAN+rVV10_structure": {"cell_A": [[3.687, 3.806, -0.054], [3.687, -3.806, -0.054], [0.119, 0.0, -9.588]], "fractional_positions": {"Ti": "0.0016 0.5016 0.4975; 0.2511 0.2459 0.2611; 0.0049 0.0052 0.9967; 0.2458 0.7458 0.7461; 0.7427 0.2427 0.7460; 0.7459 0.7511 0.2611; 0.5052 0.5049 0.9967", "Si": "0.5012 0.0012 0.4995", "O": "0.9980 0.4980 0.2990; 0.9955 0.4955 0.7011; 0.9921 0.9926 0.7904; 0.5012 0.0012 0.3144; 0.2561 0.2522 0.0463; 0.2605 0.2417 0.4660; 0.4959 0.9959 0.6871; 0.0016 0.9984 0.2093; 0.2607 0.7607 0.5331; 0.2598 0.7598 0.9513; 0.4926 0.4921 0.7904; 0.7395 0.2395 0.5328; 0.7522 0.7561 0.0463; 0.7417 0.7605 0.4660; 0.7557 0.2557 0.9524; 0.4984 0.5016 0.2093"}}, "run_times": ["a search with the learned potential PET-MAD, 2 runs (24 atoms): 51 to 67 s each on 16 vCPUs (Intel Xeon).", "PBEsol relaxation in VASP, 4 runs (24 atoms): 120 to 217 s each on 16 vCPUs (AMD EPYC).", "PBEsol forces on displaced atoms in VASP, 5 runs (24 atoms): 650 to 1,184 s each on 16 vCPUs (AMD EPYC, Intel Xeon).", "r²SCAN+rVV10 relaxation in VASP, 2 runs (24 atoms): 571 to 724 s each on 16 vCPUs (AMD EPYC, Intel Xeon).", "PBEsol permittivity and Born charges by perturbation theory in VASP, 3 runs (24 atoms): 376 to 1,566 s each on 16 vCPUs (AMD EPYC, Intel Xeon).", "r²SCAN+rVV10 forces on displaced atoms in VASP, 3 runs (24 atoms): 926 to 1,262 s each on 16 vCPUs (AMD EPYC).", "r²SCAN+rVV10 relaxation under constant forces in VASP, 2 runs (24 atoms): 560 to 567 s each on 16 vCPUs (AMD EPYC, Intel Xeon).", "r²SCAN+rVV10 levels on a fine mesh in VASP (24 atoms): 571 s on 16 vCPUs (AMD EPYC).", "PBEsol relaxation under constant forces in VASP, 2 runs (24 atoms): 89 to 111 s each on 16 vCPUs (Intel Xeon).", "PBEsol levels on a fine mesh in VASP, 3 runs (24 atoms): 291 to 359 s each on 16 vCPUs (AMD EPYC, Intel Xeon).", "LDA relaxation in VASP, 2 runs (24 atoms): 139 to 217 s each on 16 vCPUs (AMD EPYC, Intel Xeon).", "LDA forces on displaced atoms in VASP, 5 runs (24 atoms): 68 to 620 s each on 16 vCPUs (AMD EPYC, Intel Xeon).", "LDA permittivity and Born charges by perturbation theory in VASP (24 atoms): 460 s on 16 vCPUs (AMD EPYC).", "LDA relaxation under constant forces in VASP, 2 runs (24 atoms): 154 to 172 s each on 16 vCPUs (AMD EPYC).", "LDA levels on a fine mesh in VASP (24 atoms): 237 s on 16 vCPUs (AMD EPYC).", "HSE06 single point in VASP, 2 runs (24 atoms): 437 to 527 s each on 32 vCPUs (Intel Xeon).", "dielectric-dependent hybrid single point in VASP (24 atoms): 442 s on 32 vCPUs (Intel Xeon)."]}